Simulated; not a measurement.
{"formula": "Na5LiBr6", "space_group": "C2/m", "property": "spin–orbit splittings at the band edges", "method": {"name": "r²SCAN with spin–orbit coupling", "program": "dft", "known_error": "In our tests on 11 semiconductors with no atom heavier than tellurium, r²SCAN's split-off energies were typically 5% under the measured ones (in Carrier and Wei, arXiv:cond-mat/0403409), while its gaps are usually too narrow, and its spin splittings have had only one test against measurement (Sakano et al., arXiv:1205.3005)."}, "notes": ["The bands, and so the gap, were made self-consistent with spin–orbit coupling, with no atom moved.", "The crystal has an inversion, which with time reversal keeps every level twofold, so no band's spins are split.", "The remaining notes are on the crystal's structure and ground state.", "The gap of a halide in r²SCAN+rVV10 is typically 25 to 35% too narrow, by our tests."], "caution": "Some of these results are doubtful; see the notes after them.", "structure": {"cell": {"a": 7.138, "b": 12.368, "c": 7.134, "beta": 109.47}, "sites": [["Na", "2a", 0, 0, 0], ["Na", "4g", 0, 0.3315, 0], ["Na", "4h", 0, 0.1664, 0.5], ["Li", "2d", 0, 0.5, 0.5], ["Br", "4i", 0.2593, 0, 0.7415], ["Br", "8j", 0.2429, 0.3385, 0.7444]], "relaxed_in": "r²SCAN+rVV10", "starting_structure": "a calculated one from the Alexandria database"}, "values": {"r²SCAN_gap_without_the_coupling_eV": 5.15, "r²SCAN_gap_with_the_coupling_eV": 4.99, "valence_top_at": "Γ", "conduction_bottom_at": "Γ", "valence_spin_splitting_meV": 0, "valence_spin_splitting_coefficient_α_eV_Å": 0, "conduction_spin_splitting_meV": 0, "conduction_spin_splitting_coefficient_α_eV_Å": 0}, "ground_state": {"method": "r²SCAN+rVV10", "program": "dft", "energy_above_hull_meV_per_atom": 7, "magnetic_order": "none"}, "notes_on_the_results": {"notes": ["Without the coupling, the valence edge at Γ has three levels within 9.7 meV. With it, the second pair of levels there lies 5.0 meV lower than the first, and the third 312 meV lower. The closest fit to one threefold level has a split-off energy of 310 meV. That doesn't count as a value, since without the coupling another level lies only 294 meV beyond them, and may be among those pairs.", "Without the coupling, the conduction edge isn't a threefold level that lies clear of the other bands, so it gets no split-off energy."]}, "run_times": {"this_property": ["r²SCAN single point, 2 runs (12 atoms): 8 s (36 k-points) and 17 s (135 k-points) on 4 vCPUs (Intel Xeon).", "r²SCAN single point with band energies (12 atoms, 36 k-points, bands at 78 k-points): 8 s on 16 vCPUs (Intel Xeon).", "r²SCAN single point with band energies (12 atoms, 36 k-points, bands at 11 k-points): 9 s on 4 vCPUs (Intel Xeon).", "r²SCAN+SOC single point with band energies (12 atoms, 36 k-points, with a search for the band edges over many further k-points): 11 s on 16 vCPUs (Intel Xeon).", "Together these used 7.3 vCPU-minutes."]}}